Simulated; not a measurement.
{"material": "amorphous SiO₂/largely crystalline HfO₂ with an oxide layer of 50% Ta and 50% Tl", "family": "dipole layers between amorphous silica and largely crystalline hafnia", "design": {"dopant": "Tl", "codopant": "Ta", "share": 50}, "added_cations_1e14_per_cm2": {"Ta": 3.63, "Tl": 3.63}, "method": "Learned potentials made this structure. NEP89 quenched the two films, and PET-MAD relaxed them, and then, with every mass set to 25 u, melted the middle of the stack at 5000 K, held it at 3200 K for 4.5 ps, cooled it to 1400 K in 9 ps and then to 100 K, and relaxed it. r²SCAN at 500 eV (PAW, Γ point, dipole correction) then relaxed it for up to 12 steps, towards 0.12 eV/Å. Atoms tagged 0 stayed where the potentials put them, and those tagged 2 moved as one body. The undoped stacks' and crystalline oxides' values were calculated beforehand in the DFT code, with the same PAW files. A threshold shift is the vacuum step of a blank, which is the same stack with a layer of HfO₂, less this stack's.", "check_against_measurements": "This method missed its check: for six elements, differences between mean shifts were 0.32 V off, where 0.25 was allowed and predicting no change gives 0.44. That supports a large change's direction, and not its size. The other quantities are unchecked. No measured shift was compared for Tl.", "limits": "There is no silicon channel, gate metal or fixed charge, and the layer was put at the interface by hand. The potentials have no explicit long-range electrostatics. PET-MAD's energies favour large dipoles more than r²SCAN's do, so it probably exaggerates differences between layers. The slab's free faces can set its gap. The melt's height is fixed by an assumed volume for each oxide, which the added thickness mostly repeats.", "note": "This is one small glass. Its step scatters from glass to glass by 0.6 to 1.2 V, depending on the layer, so only the mean of many is a prediction. A state's shares are as the DFT code divides it among the atoms, and another division would give other shares.", "zero_of_the_shifts": "The blank only adds HfO₂ to HfO₂, which should shift nothing, yet its vacuum step lies 0.26 ± 0.05 V from that of the stack with no layer, for an unknown cause. So the zero of these shifts is unsure by about that much, and those from the blank were mostly more negative than the measured ones.", "threshold_shift_of_all_cells_V": {"mean": -0.627, "standard_error": 0.073, "cells": 128, "mean_from_the_stack_with_no_layer": -0.362}, "r2SCAN": {"vacuum_step_hafnia_less_silica_eV": -0.723, "slab_gap_eV": 3.75, "highest_filled_state_shares": {"O": 0.94, "Si": 0.0, "Hf": 0.05, "Ta": 0.0, "Tl": 0.01}, "lowest_empty_state_shares": {"O": 0.35, "Si": 0.01, "Hf": 0.12, "Ta": 0.5, "Tl": 0.03}, "threshold_shift_V": -1.276, "largest_force_left_eV_per_angstrom": 0.106, "dopants": {"Ta": {"effective_coordination_number": 4.76, "oxygen_bond_angstrom": 1.922, "share_of_its_oxygens_on_Si": 0.06, "share_of_its_oxygens_on_Hf": 0.72}, "Tl": {"effective_coordination_number": 4.01, "oxygen_bond_angstrom": 2.693, "share_of_its_oxygens_on_Si": 0.21, "share_of_its_oxygens_on_Hf": 0.64}}, "Si_O_Si_bridges": 46, "oxygens_on_one_Si": 4, "O_O_bonds": 0}, "HSE06_on_that_structure": {"vacuum_step_hafnia_less_silica_eV": -0.766, "slab_gap_eV": 4.802}, "structure_from_the_learned_potentials": {"cell_angstrom": [10.5, 10.5, 29.0], "elements": "O O O O Si O O Si O O O Si O O Si O O Si O O O O O O O O O O Si O Si O Si O O Si O Si O O O O Si O Si O O Si O O Si Si Si O O Si O O O O O Si Si O Si Si O Si Si Si O O O O O O O O O O O Hf Hf O Hf Hf O O O O O O O O O O O O O Hf O Hf O Hf O O O Hf O O O O Hf O O O O O Hf O Hf O Hf Hf Hf Hf Hf Hf Hf Hf O O O Hf Hf O O Hf O O O Hf O Hf Ta O Ta O Tl O O O Ta O Tl O Tl O O Tl O Ta O O", "tags": "10111101010011110011001101001001100010001001010101010111000000010100100111211111222121211122212122222212121112221111221211211111212212222222111211111111111111111111", "positions_angstrom": [[1.194, 2.038, 9.526], [8.316, 8.392, 5.203], [6.126, 5.131, 13.394], [1.184, 1.41, 15.422], [1.712, 2.275, 11.043], [8.807, 4.464, 12.0], [6.318, 6.711, 5.024], [4.358, 3.588, 10.085], [1.421, 1.264, 5.278], [6.422, 0.534, 9.984], [6.534, 1.057, 5.703], [5.37, 5.598, 5.716], [3.862, 0.242, 10.039], [4.13, 4.889, 9.203], [6.897, 9.648, 10.666], [0.515, 3.077, 11.754], [9.181, 1.003, 5.344], [1.27, 0.757, 8.575], [5.624, 8.634, 10.742], [8.747, 1.816, 11.398], [0.269, 9.429, 5.479], [5.67, 9.144, 5.511], [9.019, 7.09, 12.455], [3.727, 7.371, 9.172], [2.613, 5.385, 7.319], [6.987, 6.1, 11.054], [7.86, 4.992, 7.88], [8.038, 2.604, 7.061], [5.774, 5.412, 11.85], [3.978, 0.631, 5.479], [2.709, 4.539, 5.935], [9.295, 6.107, 9.908], [4.256, 7.757, 10.692], [3.137, 3.019, 6.232], [5.168, 0.045, 7.776], [8.206, 8.943, 8.103], [1.409, 9.947, 9.543], [0.126, 0.5, 5.862], [1.202, 4.577, 5.343], [2.591, 0.856, 7.648], [3.059, 3.146, 10.964], [9.595, 8.329, 7.525], [6.825, 8.054, 5.786], [4.491, 6.447, 11.638], [2.78, 1.459, 6.147], [4.86, 2.424, 9.077], [8.992, 4.563, 5.541], [8.582, 6.023, 11.395], [10.44, 6.802, 5.55], [5.457, 3.959, 11.198], [10.389, 5.257, 6.023], [2.56, 10.104, 10.707], [3.793, 6.082, 8.16], [7.498, 10.106, 12.106], [9.402, 3.578, 9.59], [8.1, 1.042, 12.682], [3.939, 5.173, 5.047], [8.042, 10.459, 7.538], [7.034, 8.044, 7.414], [0.086, 0.824, 7.474], [4.993, 6.322, 7.117], [9.786, 8.22, 5.909], [7.77, 4.099, 6.531], [8.05, 8.978, 9.715], [9.235, 4.966, 8.75], [5.069, 0.83, 9.17], [6.305, 4.276, 5.872], [5.329, 0.082, 6.153], [9.483, 3.228, 11.17], [7.97, 1.132, 6.426], [10.423, 5.112, 7.658], [3.024, 8.675, 11.317], [4.718, 7.972, 18.062], [4.854, 3.022, 19.764], [5.696, 7.081, 23.921], [9.975, 10.464, 20.03], [3.892, 4.944, 17.555], [9.966, 3.709, 20.338], [4.711, 0.116, 20.229], [8.187, 2.066, 19.366], [8.459, 1.83, 22.159], [1.739, 8.827, 23.548], [4.325, 0.078, 22.448], [2.309, 7.403, 17.29], [9.572, 3.58, 22.448], [0.299, 5.491, 19.868], [5.737, 5.324, 21.965], [0.013, 8.687, 18.147], [7.872, 8.174, 17.663], [9.581, 7.043, 20.273], [8.138, 7.076, 23.974], [2.886, 0.077, 23.972], [3.21, 5.328, 22.16], [1.854, 1.983, 18.852], [0.445, 7.08, 23.92], [3.583, 2.495, 17.067], [5.696, 3.577, 23.923], [0.488, 8.826, 21.963], [2.887, 3.577, 23.976], [1.738, 5.327, 23.548], [8.137, 0.077, 23.972], [6.991, 8.826, 23.549], [2.045, 4.767, 19.102], [1.739, 1.825, 23.548], [4.724, 7.922, 15.159], [0.487, 5.328, 21.962], [6.971, 7.267, 20.153], [1.002, 8.933, 19.91], [0.06, 6.676, 15.558], [3.209, 1.829, 22.159], [8.461, 8.827, 22.159], [8.458, 5.328, 22.158], [6.385, 1.551, 19.941], [9.174, 2.903, 15.331], [9.305, 0.639, 13.701], [3.978, 10.414, 16.85], [8.137, 3.579, 23.975], [5.737, 1.819, 21.966], [7.968, 6.489, 18.707], [0.486, 1.819, 21.964], [7.268, 3.794, 14.484], [7.154, 10.076, 19.618], [6.989, 1.826, 23.55], [8.723, 9.811, 18.415], [5.666, 8.625, 19.845], [3.334, 6.475, 18.818], [3.645, 0.961, 18.595], [10.16, 2.042, 19.248], [4.324, 3.579, 22.452], [5.445, 3.612, 17.756], [2.887, 7.077, 23.973], [5.737, 8.825, 21.965], [4.321, 7.15, 20.391], [9.575, 0.078, 22.447], [6.99, 5.327, 23.55], [3.209, 8.828, 22.158], [0.446, 3.579, 23.918], [4.324, 7.079, 22.449], [5.697, 0.079, 23.921], [0.446, 0.078, 23.92], [9.91, 9.536, 15.666], [9.978, 4.737, 16.235], [1.704, 7.065, 19.93], [9.575, 7.078, 22.446], [2.125, 3.581, 17.576], [7.102, 2.033, 13.44], [0.609, 8.238, 16.304], [9.772, 5.672, 18.056], [3.612, 5.601, 14.564], [8.265, 5.284, 15.38], [0.111, 3.288, 17.68], [9.478, 0.875, 17.41], [3.72, 8.61, 16.465], [2.467, 9.866, 19.147], [3.741, 1.43, 14.696], [1.527, 4.427, 16.001], [0.049, 8.805, 12.597], [2.079, 8.938, 15.363], [5.734, 1.512, 18.064], [7.532, 7.652, 14.651], [2.012, 0.788, 11.711], [9.954, 1.108, 15.485], [5.955, 3.44, 15.813], [6.801, 4.987, 18.22]]}, "structure_after_r2SCAN": {"cell_angstrom": [10.5, 10.5, 29.0], "elements": "O O O O Si O O Si O O O Si O O Si O O Si O O O O O O O O O O Si O Si O Si O O Si O Si O O O O Si O Si O O Si O O Si Si Si O O Si O O O O O Si Si O Si Si O Si Si Si O O O O O O O O O O O Hf Hf O Hf Hf O O O O O O O O O O O O O Hf O Hf O Hf O O O Hf O O O O Hf O O O O O Hf O Hf O Hf Hf Hf Hf Hf Hf Hf Hf O O O Hf Hf O O Hf O O O Hf O Hf Ta O Ta O Tl O O O Ta O Tl O Tl O O Tl O Ta O O", "tags": "10111101010011110011001101001001100010001001010101010111000000010100100111211111222121211122212122222212121112221111221211211111212212222222111211111111111111111111", "positions_angstrom": [[1.215, 2.048, 9.511], [8.316, 8.392, 5.203], [5.933, 5.043, 13.42], [0.864, 1.343, 15.677], [1.726, 2.29, 11.029], [8.806, 4.45, 11.976], [6.318, 6.711, 5.024], [4.373, 3.589, 10.066], [1.421, 1.264, 5.278], [6.408, 0.517, 9.982], [6.534, 1.057, 5.703], [5.37, 5.598, 5.716], [3.846, 0.235, 10.024], [4.134, 4.885, 9.184], [6.876, 9.621, 10.649], [0.514, 3.077, 11.733], [9.181, 1.003, 5.344], [1.27, 0.757, 8.575], [5.604, 8.612, 10.706], [8.734, 1.807, 11.4], [0.269, 9.429, 5.479], [5.67, 9.144, 5.511], [9.12, 7.057, 12.475], [3.7, 7.374, 9.157], [2.613, 5.385, 7.319], [6.987, 6.154, 11.203], [7.86, 4.992, 7.88], [8.038, 2.604, 7.061], [5.73, 5.405, 11.868], [3.978, 0.631, 5.479], [2.709, 4.539, 5.935], [9.249, 6.103, 9.907], [4.228, 7.749, 10.679], [3.137, 3.019, 6.232], [5.168, 0.045, 7.776], [8.206, 8.943, 8.103], [1.396, 9.951, 9.543], [0.126, 0.5, 5.862], [1.202, 4.577, 5.343], [2.591, 0.856, 7.648], [3.073, 3.165, 10.958], [9.595, 8.329, 7.525], [6.825, 8.054, 5.786], [4.452, 6.429, 11.604], [2.78, 1.459, 6.147], [4.855, 2.416, 9.06], [8.992, 4.563, 5.541], [8.599, 6.015, 11.428], [10.44, 6.802, 5.55], [5.508, 3.973, 11.13], [10.389, 5.257, 6.023], [2.55, 10.107, 10.706], [3.793, 6.082, 8.16], [7.472, 10.073, 12.085], [9.413, 3.57, 9.575], [8.02, 1.03, 12.65], [3.939, 5.173, 5.047], [8.042, 10.459, 7.538], [7.034, 8.044, 7.414], [0.086, 0.824, 7.474], [4.993, 6.322, 7.117], [9.786, 8.22, 5.909], [7.77, 4.099, 6.531], [8.045, 8.967, 9.709], [9.235, 4.966, 8.75], [5.06, 0.826, 9.17], [6.305, 4.276, 5.872], [5.329, 0.082, 6.153], [9.474, 3.217, 11.159], [7.97, 1.132, 6.426], [10.423, 5.112, 7.658], [3.012, 8.678, 11.314], [4.27, 7.782, 18.07], [4.388, 2.835, 19.746], [5.205, 6.91, 23.922], [9.502, 10.289, 20.027], [3.454, 4.763, 17.571], [9.507, 3.546, 20.342], [4.238, -0.054, 20.224], [7.731, 1.905, 19.393], [7.968, 1.658, 22.159], [1.248, 8.655, 23.548], [3.834, -0.094, 22.448], [1.883, 7.254, 17.283], [9.082, 3.408, 22.448], [-0.15, 5.329, 19.882], [5.246, 5.153, 21.966], [-0.419, 8.529, 18.136], [7.481, 7.991, 17.596], [9.108, 6.871, 20.265], [7.647, 6.904, 23.974], [2.395, -0.094, 23.972], [2.719, 5.156, 22.16], [1.41, 1.824, 18.864], [-0.046, 6.908, 23.92], [3.162, 2.322, 17.084], [5.205, 3.406, 23.923], [-0.003, 8.654, 21.963], [2.396, 3.406, 23.976], [1.247, 5.156, 23.548], [7.646, -0.095, 23.972], [6.5, 8.655, 23.549], [1.584, 4.602, 19.092], [1.248, 1.654, 23.548], [4.385, 7.719, 15.184], [-0.004, 5.156, 21.962], [6.514, 7.13, 20.102], [0.531, 8.762, 19.917], [-0.389, 6.554, 15.58], [2.718, 1.657, 22.159], [7.97, 8.655, 22.159], [7.967, 5.157, 22.158], [5.933, 1.365, 19.947], [8.793, 2.778, 15.37], [9.188, 0.637, 13.707], [3.581, 10.225, 16.855], [7.646, 3.407, 23.975], [5.246, 1.648, 21.966], [7.519, 6.33, 18.683], [-0.005, 1.647, 21.964], [6.916, 3.632, 14.567], [6.68, 9.899, 19.578], [6.498, 1.654, 23.55], [8.265, 9.637, 18.406], [5.178, 8.459, 19.854], [2.872, 6.302, 18.82], [3.187, 0.787, 18.598], [9.701, 1.885, 19.274], [3.833, 3.407, 22.452], [5.007, 3.436, 17.773], [2.396, 6.906, 23.973], [5.246, 8.654, 21.965], [3.85, 6.972, 20.391], [9.084, -0.093, 22.447], [6.498, 5.156, 23.55], [2.718, 8.656, 22.158], [-0.045, 3.408, 23.918], [3.834, 6.908, 22.449], [5.206, -0.093, 23.921], [-0.046, -0.094, 23.92], [9.576, 9.438, 15.635], [9.575, 4.602, 16.271], [1.241, 6.903, 19.916], [9.084, 6.907, 22.446], [1.682, 3.401, 17.578], [6.936, 1.978, 13.347], [0.22, 8.093, 16.312], [9.335, 5.509, 18.075], [3.41, 5.333, 14.626], [7.84, 5.149, 15.473], [-0.338, 3.122, 17.696], [8.997, 0.718, 17.42], [3.333, 8.425, 16.443], [1.991, 9.702, 19.151], [3.442, 1.3, 14.785], [1.108, 4.291, 16.016], [0.032, 8.861, 12.623], [1.707, 8.752, 15.335], [5.312, 1.346, 18.064], [7.286, 7.507, 14.61], [2.019, 0.805, 11.702], [9.636, 1.004, 15.568], [5.504, 3.25, 15.79], [6.36, 4.807, 18.222]]}, "run_times": ["melt and quench of 2 cells with the learned potential PET-MAD, 64 runs (164 atoms): 2,117 to 5,622 s each on 4 vCPUs (AMD EPYC, Intel Xeon).", "r²SCAN relaxation, 128 runs (164 atoms): 115 to 777 s each on 16 vCPUs (AMD EPYC, Intel Xeon).", "HSE06 single point, 4 runs (164 atoms): 643 to 810 s each on 16 vCPUs (AMD EPYC)."]}